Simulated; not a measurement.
{"formula": "Ag2GeSiS4", "space_group": "Pmn2_1", "property": "spontaneous polarisation and its reversal", "method": {"name": "r²SCAN, by the Berry phase along a path from a relaxed non-polar structure, at 0 K", "program": "The DFT code, with our own scripts for that structure, the path, the branch and the barrier", "known_error": "No measurement tests this route's polarisation, but those of 22 ferroelectric phases were typically 28% from the measured ones in our tests."}, "notes": ["The polarisation by this route is the change from the reference, a non-polar structure halfway to the reversed crystal, on the one branch that the Berry phase follows over 7 points of a path from there to the crystal, which are interpolated and not relaxed. It is the charge that this route carries, and one that moves other atoms, or turns whole molecules, can give another size or the opposite sign.", "The reference was relaxed with its symmetry held, and is given with its own axes, origin and order of sites.", "The shifts of the crystal's sites run from the reference to the crystal, and are measured from the mean of the S atoms.", "The reference is the top of the path. Another route could be easier.", "The ideal field comes from the path's steepest slope of the energy against the polarisation, with the whole crystal turning over at once. Real crystals switch at far lower fields, by moving the walls between domains, if they don't break down first.", "The search went on to far references, which take a large shear, or a shift of over 1.2 Å for some atom or 0.56 Å as a root mean square.", "Of five far references that were found, DFT was given only the two that a learned potential, PET-OMat, chose after relaxing each itself. No value here is the potential's.", "References were sought only in the crystal's primitive cell. An antipolar order that needs a larger cell wasn't tried, and could lie far lower, even below the crystal.", "The remaining notes are on the crystal's structure and ground state.", "r²SCAN puts Cu's and Ag's filled d levels too high, so such a compound's gap is typically 0.6 to 1.1 eV too narrow, and can close."], "caution": "Some of these results are doubtful; see the notes after them.", "structure": {"cell": {"a": 8.786, "b": 6.511, "c": 6.09}, "sites": [["Ag", "4b", 0.2518, 0.1948, 0], ["Ge", "2a", 0, 0.2856, 0.4673], ["Si", "2a", 0, 0.6555, 0.9978], ["S", "2a", 0, 0.3481, 0.8667], ["S", "2a", 0, 0.6392, 0.3556], ["S", "4b", 0.2039, 0.8063, 0.9109]], "relaxed_in": "r²SCAN", "starting_structure": "a calculated one from the Alexandria database"}, "values": {"spontaneous_polarisation_μC_per_cm2": null, "switching_barrier_upper_bound_meV_per_atom": 141, "polar_well_depth_upper_bound_meV_per_atom": 141, "ideal_switching_field_upper_bound_MV_per_cm": 37.7, "polarisation_by_this_route_μC_per_cm2": 54.7, "its_components_along_the_axes_μC_per_cm2": {"c": 54.7}, "quanta_between_branches_μC_per_cm2": {"c": 28.0}, "shifts_along_the_polarisation_Å": {"Ag": 0.69, "Ge": 0.49, "Si": 0.68, "S1": -0.12, "S2": -0.19, "S3": 0.15}, "reference_band_gap_eV": 0.96, "reference_energy_above_the_crystal_meV_per_atom": 141, "reference_structure": {"space_group": "Pmmn", "origin_choice": 2, "cell": {"a": 5.397, "b": 9.327, "c": 6.839}, "sites": [["Ag", "4e", 0.25, 0.5019, 0.1908], ["Ge", "2a", 0.25, 0.25, 0.699], ["Si", "2b", 0.25, 0.75, 0.6631], ["S", "2a", 0.25, 0.25, 0.3678], ["S", "2b", 0.25, 0.75, 0.3513], ["S", "4e", 0.25, 0.5512, 0.8078]]}}, "ground_state": {"method": "r²SCAN", "program": "dft", "energy_above_hull_meV_per_atom": 40, "magnetic_order": "none"}, "notes_on_the_results": {"notes": ["The polarisation is given as this route's and not as the crystal's, since the route breaks covalent bonds of S and Si, and so doesn't show that a field could reverse the crystal.", "The path has a gap at every point that was calculated.", "A far one, in space group Pmna, lies 246 meV per atom above the crystal. It gives no polarisation, since it has no gap, or one under 0.15 eV, in r²SCAN (whose gaps are usually too narrow).", "A far one, in space group I4/mmm, lies 322 meV per atom above the crystal. It gives no polarisation, since it has no gap, or one under 0.15 eV, in r²SCAN (whose gaps are usually too narrow)."]}, "run_times": {"this_property": ["r²SCAN relaxation, 4 runs (16 atoms, 36 k-points): from 26 s (7 steps) to 59 s (22 steps) on 4 vCPUs (AMD EPYC), summing to 2.8 min.", "r²SCAN relaxation, 3 runs (16 atoms): from 14 s (128 k-points, 5 steps) to 23 s (294 k-points, 5 steps) on 16 vCPUs (AMD EPYC), summing to 52 s.", "r²SCAN single point (16 atoms, 120 k-points): 22 s on 4 vCPUs (AMD EPYC).", "r²SCAN single point (16 atoms, 300 k-points): 11 s on 16 vCPUs (AMD EPYC).", "r²SCAN single point with band energies (16 atoms, 72 k-points, bands at 91 k-points): 12 s on 16 vCPUs (AMD EPYC).", "r²SCAN single point with band energies, 2 runs (16 atoms, 72 k-points): 18 s (bands at 7 k-points) and 23 s (bands at 22 k-points) on 4 vCPUs (AMD EPYC).", "r²SCAN single point with Berry-phase polarisation, 7 runs (16 atoms, 120 k-points): 25 to 36 s each on 4 vCPUs (AMD EPYC), summing to 3.7 min.", "The learned potential PET-OMat, screening of polarisation-switching paths (16 atoms, 5 paths): 51 s on 4 vCPUs (AMD EPYC).", "Together these used 54 vCPU-minutes."]}}